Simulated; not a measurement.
{"formula": "C32H24N2O8Rh2", "space_group": "C2/m", "property": "orbital make-up of the electronic states", "method": {"name": "r²SCAN+rVV10, with Löwdin's projections of the states", "program": "our DFT code", "known_error": "In our tests on 61 crystals, our DFT code and VASP agreed within 0.05 eV on a centre and 1 point on a share nine times in ten, but another choice of orbitals often changes a share by 10 to 60% of itself, and typically moves a centre by 0.1 eV, or by 0.3 for an early metal's d and 0.7 for a metal's p."}, "notes": ["Our DFT code projects the states on free atoms' orbitals, made orthogonal by Löwdin's method, and our own script averages over energy, so counts and shares are approximate.", "A shell's centre is the mean energy of the middle 80% of its filled states, over all its element's atoms, and its marks are the means around their 10% and 90% points. Its count includes its share of the bonds, so a formally empty shell has one too.", "Energies are from the valence-band top, and states are counted down to −12 eV. A shell may have gaps between its marks, so its centre is a mean and needn't be a level. Weight in a distant band can pull a mark far out, and the centre too.", "The shares of the highest filled and the lowest empty state are means over any states that are degenerate with them. Those within 0.3 eV can differ, since a flatter band nearby can outweigh that state.", "The rest of the states lies in shells that aren't named, such as most elements' outer s, or in no orbital, as between the atoms. Most metals' empty p shells aren't projected on, so their neighbours' counts and shares take in part of that weight.", "The remaining notes are on the crystal's structure and ground state.", "In our tests on compounds of Rh, Ir, Pd, Pt or Au with oxygen or a halogen, the gap in r²SCAN+rVV10 was typically 30 to 50% narrower than HSE06's, which may itself be too wide."], "caution": "Some of these results are doubtful; see the notes after them.", "structure": {"cell": {"a": 16.871, "b": 9.508, "c": 11.968, "beta": 125.39}, "sites": [["N", "4g", 0, 0.1456, 0], ["H", "4i", 0.0581, 0, 0.2996], ["H", "4i", 0.3211, 0, 0.2232], ["H", "8j", 0.0321, 0.2257, 0.7679], ["H", "8j", 0.1197, 0.275, 0.4251], ["H", "8j", 0.1488, 0.133, 0.1434], ["H", "8j", 0.1607, 0.2741, 0.6597], ["H", "8j", 0.2104, 0.2248, 0.8835], ["Rh", "4g", 0, 0.374, 0], ["C", "4i", 0.0203, 0, 0.754], ["C", "4i", 0.2207, 0, 0.8867], ["C", "4i", 0.3254, 0, 0.9423], ["C", "4i", 0.3378, 0, 0.3256], ["C", "4i", 0.3849, 0, 0.5905], ["C", "4i", 0.4194, 0, 0.7362], ["C", "8j", 0.0825, 0.0727, 0.0795], ["C", "8j", 0.0705, 0.127, 0.7898], ["C", "8j", 0.1286, 0.373, 0.4771], ["C", "8j", 0.1518, 0.3732, 0.6089], ["C", "8j", 0.1704, 0.1269, 0.8561], ["O", "8j", 0.0654, 0.3813, 0.2059], ["O", "8j", 0.134, 0.3811, 0.0379]], "relaxed_in": "r²SCAN+rVV10", "starting_structure": "a measured one from the Crystallography Open Database"}, "values": {"filled_shells": {"N 2p": {"electrons_per_atom": 3.2, "centre_eV": -5.63, "lower_mark_eV": -9.3, "upper_mark_eV": -2.2}, "H 1s": {"electrons_per_atom": 0.7, "centre_eV": -6.68, "lower_mark_eV": -10.2, "upper_mark_eV": -4.1}, "Rh 4d": {"electrons_per_atom": 7.6, "centre_eV": -1.79, "lower_mark_eV": -6.1, "upper_mark_eV": -0.1}, "C 2p": {"electrons_per_atom": 2.6, "centre_eV": -5.66, "lower_mark_eV": -9.7, "upper_mark_eV": -2.2}, "O 2p": {"electrons_per_atom": 4.6, "centre_eV": -5.18, "lower_mark_eV": -8.8, "upper_mark_eV": -2.7}}, "shares_within_0.3_eV_of_the_valence_band_top_percent": {"Rh 4d": 81, "O 2p": 14, "C 2p": 2, "N 2p": 1, "the rest": 1}, "shares_within_0.3_eV_of_the_conduction_band_bottom_percent": {"N 2p": 50, "C 2p": 38, "Rh 4d": 8, "O 2p": 1, "the rest": 4}, "shares_of_the_highest_filled_state_percent": {"Rh 4d": 87, "O 2p": 8, "C 2p": 3, "N 2p": 1, "the rest": 1}, "shares_of_the_lowest_empty_state_percent": {"N 2p": 51, "C 2p": 41, "Rh 4d": 3, "O 2p": 1, "the rest": 4}}, "ground_state": {"method": "r²SCAN+rVV10", "program": "our DFT code", "energy_above_hull_meV_per_atom": 210, "magnetic_order": "none"}, "notes_on_the_results": {"notes": ["What a shell has below the lowest energy that is counted, as in the 2s bands of N, O and F, is left out, so its count can be short. That limit may run through a band here, so the marks and centres of H 1s may depend on it.", "The remaining notes are on the crystal's structure and ground state.", "Its volume ends 6% smaller than in the measured structure from which it began. The calculation leaves out thermal and zero-point expansion."]}, "run_times": {"this_property": ["Our DFT code, r²SCAN+rVV10 single point with density of states (68 atoms, 4×4×4 k-mesh, 7×7×7 k-mesh for the density of states): 2.5 min on 16 vCPUs (AMD EPYC)."]}}